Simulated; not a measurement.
{"formula": "MnSeF", "space_group": "P3m1", "property": "lattice thermal conductivity", "of": {"temperature_K": 300}, "method": {"name": "harmonic phonons by finite displacements in r²SCAN+rVV10", "program": "Our DFT code for the forces and phonopy 4.13 for the interpolation, with our own scripts for the force constants and sums", "known_error": "In our tests of r²SCAN, 11 of 136 crystals with a measured structure had an imaginary mode, and in 7 crystals whose lowest mode was at 20i to 73i cm⁻¹, VASP's lay within 9 cm⁻¹ of it."}, "notes": ["The electrons are smeared by 0.15 eV, which weakens any anomaly that comes from the Fermi surface.", "The k-points can move a metal's low modes far: in our tests a denser mesh raised one by half in one metal, and made a large imaginary one real in another.", "The remaining notes are on the crystal's structure and ground state.", "Without a U, r²SCAN+rVV10 can turn an insulating oxide or halide with moments into a metal.", "r²SCAN+rVV10 can give a metal moments that are too large, or that the real one lacks, and can choose the wrong order.", "r²SCAN's large moments on Mn made several metals' volumes over 5% too large in our tests."], "caution": "The crystal's structure or ground state is in some doubt; see the notes after the results.", "values": {"conductivity_W_per_m_K": null}, "structure": {"cell": {"a": 3.376, "c": 5.306}, "sites": [["Mn", "1a", 0, 0, 0], ["Se", "1b", "1/3", "2/3", 0.2966], ["F", "1c", "2/3", "1/3", 0.8244]], "relaxed_in": "r²SCAN+rVV10", "starting_structure": "a calculated one from the Alexandria database"}, "ground_state": {"method": "r²SCAN+rVV10", "program": "our DFT code", "energy_above_hull_meV_per_atom": 226, "magnetic_order": "ferromagnetic", "kind_of_order_is_decided_in_this_method": false}, "notes_on_the_results": {"notes": ["No conductivity was calculated, since the Boltzmann equation needs every phonon to be real.", "There are imaginary modes at 1 of the 4 wavevectors that were calculated. The lowest calculated mode is 18i cm⁻¹ at M. It has 77% of its kinetic energy on Se and 14% on F, and moves the atoms mostly perpendicular to c. Se moves furthest. So in r²SCAN the crystal would distort at 0 K, but that functional can invent such a mode in a magnetic metal. In our test it gave a stable ferromagnet (hcp Co) a mode of about 250i cm⁻¹ in two codes, where PBEsol has a real one at 266 cm⁻¹. The interpolation between the waves goes down to 28i cm⁻¹, which may be its own error.", "The remaining notes are on the crystal's structure and ground state.", "The magnetic order is undecided, since the lowest states are too close to rank with confidence.", "The Mn ions lie on a symmetry axis and, by a rough count from the net moment, may have their d level partly filled, and no run started from a Jahn–Teller distortion that alternates from ion to ion. So r²SCAN+rVV10 could have missed a gap that needs such a distortion, or an order of the orbitals or charges."]}, "run_times": {"this_property": ["Our DFT code, r²SCAN+rVV10 single point, 32 runs (spin-polarised): from 23 s (3 atoms, 3,240 k-points) to 2.9 min (6 atoms, 3,456 k-points) on 16 vCPUs (AMD EPYC), summing to 37 min.", "phonopy, phonon spectrum and thermal properties from given force constants (3 atoms): 2 s on 4 vCPUs (AMD EPYC).", "phonopy, phonon density of states from given force constants (3 atoms): 2 s on 4 vCPUs (AMD EPYC).", "Together these used 10 vCPU-hours."]}}